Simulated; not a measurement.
{"material": "amorphous Hf₀.₇Ti₀.₃O₂ on 4H-SiC", "family": "amorphous insulators on GaN and silicon carbide", "design": {"channel": "4H-SiC", "host": "Hf", "guest": "Ti", "share": 0.3, "nitrogen": 0}, "what": "one periodic stack of amorphous Hf₀.₇Ti₀.₃O₂ and 4H-SiC(0001), with two interfaces", "formula": "Hf21Ti9C120H24O72Si120", "method": "Quenched from the melt with the learned potential PET-MAD, and partly relaxed in r²SCAN with the channel's inner planes held. The barriers use this stack's line-up, HSE06 edges for the channel, and dielectric-dependent PBE0 edges for the vibrating glass. The channel is two mirrored halves, whose backs are capped with hydrogen and face each other across a gap.", "check_against_measurements": {"summary": "Barriers for holes were compared with 18 photoemission values from three groups, mostly of simple oxides on GaN. A change of insulator within one group's values was 0.63 eV off, against 1.03 eV for predicting no change, but among the metal oxides alone it was hardly better than predicting no change. Barriers for electrons failed the same check (1.6 eV off, no better than no change), and oxynitrides, the interface's own dipole and the other properties are unchecked.", "properties": {"barrier for holes": {"bar": "missed, with an error in a change of 0.63 eV, where 0.5 was allowed and predicting no change gives 1.03", "least_change_taken_as_resolved": "0.65 eV"}}, "failed": {"barrier for electrons": "an error in a change of 1.63 eV, against a bar of 0.50 and 1.60 for predicting no change"}}, "caveats": ["The hybrid's gaps of these glasses can miss those of real films by about 2 eV either way. Silica's is 9.9 eV against a measured 8.9 (Afanas'ev and Stesmans, 2000), and MgO's barriers on GaN are 2.3 eV for holes and 0.1 for electrons, against a measured 1.2 and 2.8 (Supardan and colleagues, 2019)."], "caution": "Some of these results are doubtful; see the notes after them.", "against_photoemission": "This very pair wasn't compared. In the check's HfO₂ on 4H-SiC, the insulator's conduction edge over the channel's valence edge is 0.23 eV above one group's measured value, and the barrier for holes is 0.57 eV above one group's measured value. This design may miss by another amount.", "quench_ps": 13.8, "barriers_ev": {"electrons": 0.136, "holes": 2.019}, "r2scan_gap_at_one_k_point_ev": 1.811, "largest_force_left_ev_angstrom": 0.073, "structure_from_learned_potential": {"lattice_angstrom": [[9.228, 5.328, 0.0], [-9.228, 5.328, 0.0], [0.0, 0.0, 43.655]], "sites_fractional": [["Si", 0.0048, 0.5028, 0.6273], ["Si", 0.1676, 0.8329, 0.6271], ["Si", 0.0032, 0.9976, 0.628], ["Si", 0.1674, 0.3307, 0.6272], ["Si", 0.3332, 0.6679, 0.6273], ["Si", 0.3375, 0.1715, 0.6281], ["Si", 0.505, 0.5026, 0.6289], ["Si", 0.6653, 0.832, 0.6282], ["Si", 0.5056, 0.0044, 0.6277], ["Si", 0.6674, 0.3353, 0.6281], ["Si", 0.8337, 0.6678, 0.6274], ["Si", 0.8377, 0.173, 0.6288], ["C", 0.1688, 0.6682, 0.6124], ["C", 0.3368, 0.003, 0.6144], ["C", 0.1682, 0.1652, 0.6132], ["C", 0.3355, 0.4999, 0.6145], ["C", 0.5015, 0.8355, 0.6132], ["C", 0.5023, 0.3361, 0.6133], ["C", 0.6677, 0.6682, 0.6132], ["C", 0.8352, 0.0018, 0.6155], ["C", 0.6707, 0.1702, 0.6135], ["C", 0.8351, 0.501, 0.614], ["C", 0.0006, 0.8328, 0.6126], ["C", 0.003, 0.3346, 0.6129], ["Si", 0.1669, 0.6668, 0.5698], ["Si", 0.334, 0.0007, 0.5705], ["Si", 0.1669, 0.1662, 0.5701], ["Si", 0.3338, 0.4999, 0.5706], ["Si", 0.5002, 0.8338, 0.5701], ["Si", 0.5003, 0.3339, 0.5702], ["Si", 0.6665, 0.6668, 0.5701], ["Si", 0.8336, 0.0004, 0.5709], ["Si", 0.6675, 0.1674, 0.5702], ["Si", 0.8335, 0.5001, 0.5704], ["Si", 0.9998, 0.8332, 0.5699], ["Si", 0.0003, 0.3333, 0.57], ["C", 0.1667, 0.5, 0.5558], ["C", 0.3333, 0.8333, 0.5558], ["C", 0.1667, 1.0, 0.5558], ["C", 0.3333, 0.3333, 0.5558], ["C", 0.5, 0.6667, 0.5558], ["C", 0.5, 0.1667, 0.5558], ["C", 0.6667, 0.5, 0.5558], ["C", 0.8333, 0.8333, 0.5558], ["C", 0.6667, 1.0, 0.5558], ["C", 0.8333, 0.3333, 0.5558], ["C", 0.0, 0.6667, 0.5558], ["C", 0.0, 0.1667, 0.5558], ["Si", 0.1667, 0.5, 0.5124], ["Si", 0.3333, 0.8333, 0.5124], ["Si", 0.1667, 1.0, 0.5124], ["Si", 0.3333, 0.3333, 0.5124], ["Si", 0.5, 0.6667, 0.5124], ["Si", 0.5, 0.1667, 0.5124], ["Si", 0.6667, 0.5, 0.5124], ["Si", 0.8333, 0.8333, 0.5124], ["Si", 0.6667, 1.0, 0.5124], ["Si", 0.8333, 0.3333, 0.5124], ["Si", 0.0, 0.6667, 0.5124], ["Si", 0.0, 0.1667, 0.5124], ["C", 0.1667, 0.6667, 0.4979], ["C", 0.3333, 0.0, 0.4979], ["C", 0.1667, 0.1667, 0.4979], ["C", 0.3333, 0.5, 0.4979], ["C", 0.5, 0.8333, 0.4979], ["C", 0.5, 0.3333, 0.4979], ["C", 0.6667, 0.6667, 0.4979], ["C", 0.8333, 0.0, 0.4979], ["C", 0.6667, 0.1667, 0.4979], ["C", 0.8333, 0.5, 0.4979], ["C", 0.0, 0.8333, 0.4979], ["C", 0.0, 0.3333, 0.4979], ["Si", 0.1667, 0.6667, 0.4547], ["Si", 0.3333, 0.0, 0.4547], ["Si", 0.1667, 0.1667, 0.4547], ["Si", 0.3333, 0.5, 0.4547], ["Si", 0.5, 0.8333, 0.4547], ["Si", 0.5, 0.3333, 0.4547], ["Si", 0.6667, 0.6667, 0.4547], ["Si", 0.8333, 0.0, 0.4547], ["Si", 0.6667, 0.1667, 0.4547], ["Si", 0.8333, 0.5, 0.4547], ["Si", 0.0, 0.8333, 0.4547], ["Si", 0.0, 0.3333, 0.4547], ["C", 1.0, 0.5, 0.4404], ["C", 0.1667, 0.8333, 0.4404], ["C", 0.0, 0.0, 0.4404], ["C", 0.1667, 0.3333, 0.4404], ["C", 0.3333, 0.6667, 0.4404], ["C", 0.3333, 0.1667, 0.4404], ["C", 0.5, 0.5, 0.4404], ["C", 0.6667, 0.8333, 0.4404], ["C", 0.5, 1.0, 0.4404], ["C", 0.6667, 0.3333, 0.4404], ["C", 0.8333, 0.6667, 0.4404], ["C", 0.8333, 0.1667, 0.4404], ["Si", 1.0, 0.5, 0.397], ["Si", 0.1667, 0.8333, 0.397], ["Si", 0.0, 0.0, 0.397], ["Si", 0.1667, 0.3333, 0.397], ["Si", 0.3333, 0.6667, 0.397], ["Si", 0.3333, 0.1667, 0.397], ["Si", 0.5, 0.5, 0.397], ["Si", 0.6667, 0.8333, 0.397], ["Si", 0.5, 1.0, 0.397], ["Si", 0.6667, 0.3333, 0.397], ["Si", 0.8333, 0.6667, 0.397], ["Si", 0.8333, 0.1667, 0.397], ["C", 0.1667, 0.6667, 0.3826], ["C", 0.3333, 0.0, 0.3826], ["C", 0.1667, 0.1667, 0.3826], ["C", 0.3333, 0.5, 0.3826], ["C", 0.5, 0.8333, 0.3826], ["C", 0.5, 0.3333, 0.3826], ["C", 0.6667, 0.6667, 0.3826], ["C", 0.8333, 0.0, 0.3826], ["C", 0.6667, 0.1667, 0.3826], ["C", 0.8333, 0.5, 0.3826], ["C", 0.0, 0.8333, 0.3826], ["C", 0.0, 0.3333, 0.3826], ["H", 0.1667, 0.6667, 0.3581], ["H", 0.3333, 0.0, 0.3581], ["H", 0.1667, 0.1667, 0.3581], ["H", 0.3333, 0.5, 0.3581], ["H", 0.5, 0.8333, 0.3581], ["H", 0.5, 0.3333, 0.3581], ["H", 0.6667, 0.6667, 0.3581], ["H", 0.8333, 0.0, 0.3581], ["H", 0.6667, 0.1667, 0.3581], ["H", 0.8333, 0.5, 0.3581], ["H", 0.0, 0.8333, 0.3581], ["H", 0.0, 0.3333, 0.3581], ["Si", 0.9969, 0.4996, 0.999], ["Si", 0.1662, 0.8348, 0.9996], ["Si", 0.9983, 0.003, 0.0003], ["Si", 0.1634, 0.3349, 0.0001], ["Si", 0.33, 0.6684, 0.9987], ["Si", 0.3298, 0.1661, 0.0], ["Si", 0.4954, 0.4964, 0.9995], ["Si", 0.6642, 0.8303, 0.0008], ["Si", 0.4975, 0.0005, 0.9992], ["Si", 0.6648, 0.3371, 0.9988], ["Si", 0.8342, 0.6683, 0.9993], ["Si", 0.8317, 0.1661, 0.9994], ["C", 0.1642, 0.6673, 0.0137], ["C", 0.3313, 0.0001, 0.0142], ["C", 0.1641, 0.1687, 0.0144], ["C", 0.331, 0.5021, 0.0136], ["C", 0.4976, 0.833, 0.0137], ["C", 0.4974, 0.3321, 0.0144], ["C", 0.665, 0.6633, 0.0138], ["C", 0.8306, 0.9991, 0.0144], ["C", 0.6652, 0.1683, 0.0128], ["C", 0.8329, 0.5018, 0.0138], ["C", 0.9998, 0.8356, 0.0137], ["C", 0.9974, 0.3337, 0.0141], ["Si", 0.1663, 0.6668, 0.0573], ["Si", 0.333, 1.0, 0.0575], ["Si", 0.1662, 0.1672, 0.0577], ["Si", 0.3329, 0.5006, 0.0573], ["Si", 0.4992, 0.833, 0.0573], ["Si", 0.4997, 0.3331, 0.0575], ["Si", 0.6664, 0.6656, 0.0574], ["Si", 0.8329, 1.0, 0.0577], ["Si", 0.6663, 0.1671, 0.0569], ["Si", 0.8333, 0.5004, 0.0573], ["Si", 0.0001, 0.8336, 0.0574], ["Si", 0.9995, 0.3335, 0.0575], ["C", 0.1667, 0.5, 0.072], ["C", 0.3333, 0.8333, 0.072], ["C", 0.1667, 1.0, 0.072], ["C", 0.3333, 0.3333, 0.072], ["C", 0.5, 0.6667, 0.072], ["C", 0.5, 0.1667, 0.072], ["C", 0.6667, 0.5, 0.072], ["C", 0.8333, 0.8333, 0.072], ["C", 0.6667, 1.0, 0.072], ["C", 0.8333, 0.3333, 0.072], ["C", 0.0, 0.6667, 0.072], ["C", 0.0, 0.1667, 0.072], ["Si", 0.1667, 0.5, 0.1154], ["Si", 0.3333, 0.8333, 0.1154], ["Si", 0.1667, 1.0, 0.1154], ["Si", 0.3333, 0.3333, 0.1154], ["Si", 0.5, 0.6667, 0.1154], ["Si", 0.5, 0.1667, 0.1154], ["Si", 0.6667, 0.5, 0.1154], ["Si", 0.8333, 0.8333, 0.1154], ["Si", 0.6667, 1.0, 0.1154], ["Si", 0.8333, 0.3333, 0.1154], ["Si", 0.0, 0.6667, 0.1154], ["Si", 0.0, 0.1667, 0.1154], ["C", 0.1667, 0.6667, 0.1298], ["C", 0.3333, 0.0, 0.1298], ["C", 0.1667, 0.1667, 0.1298], ["C", 0.3333, 0.5, 0.1298], ["C", 0.5, 0.8333, 0.1298], ["C", 0.5, 0.3333, 0.1298], ["C", 0.6667, 0.6667, 0.1298], ["C", 0.8333, 0.0, 0.1298], ["C", 0.6667, 0.1667, 0.1298], ["C", 0.8333, 0.5, 0.1298], ["C", 0.0, 0.8333, 0.1298], ["C", 0.0, 0.3333, 0.1298], ["Si", 0.1667, 0.6667, 0.173], ["Si", 0.3333, 0.0, 0.173], ["Si", 0.1667, 0.1667, 0.173], ["Si", 0.3333, 0.5, 0.173], ["Si", 0.5, 0.8333, 0.173], ["Si", 0.5, 0.3333, 0.173], ["Si", 0.6667, 0.6667, 0.173], ["Si", 0.8333, 0.0, 0.173], ["Si", 0.6667, 0.1667, 0.173], ["Si", 0.8333, 0.5, 0.173], ["Si", 0.0, 0.8333, 0.173], ["Si", 0.0, 0.3333, 0.173], ["C", 1.0, 0.5, 0.1873], ["C", 0.1667, 0.8333, 0.1873], ["C", 0.0, 0.0, 0.1873], ["C", 0.1667, 0.3333, 0.1873], ["C", 0.3333, 0.6667, 0.1873], ["C", 0.3333, 0.1667, 0.1873], ["C", 0.5, 0.5, 0.1873], ["C", 0.6667, 0.8333, 0.1873], ["C", 0.5, 1.0, 0.1873], ["C", 0.6667, 0.3333, 0.1873], ["C", 0.8333, 0.6667, 0.1873], ["C", 0.8333, 0.1667, 0.1873], ["Si", 1.0, 0.5, 0.2307], ["Si", 0.1667, 0.8333, 0.2307], ["Si", 0.0, 0.0, 0.2307], ["Si", 0.1667, 0.3333, 0.2307], ["Si", 0.3333, 0.6667, 0.2307], ["Si", 0.3333, 0.1667, 0.2307], ["Si", 0.5, 0.5, 0.2307], ["Si", 0.6667, 0.8333, 0.2307], ["Si", 0.5, 1.0, 0.2307], ["Si", 0.6667, 0.3333, 0.2307], ["Si", 0.8333, 0.6667, 0.2307], ["Si", 0.8333, 0.1667, 0.2307], ["C", 0.1667, 0.6667, 0.2452], ["C", 0.3333, 0.0, 0.2452], ["C", 0.1667, 0.1667, 0.2452], ["C", 0.3333, 0.5, 0.2452], ["C", 0.5, 0.8333, 0.2452], ["C", 0.5, 0.3333, 0.2452], ["C", 0.6667, 0.6667, 0.2452], ["C", 0.8333, 0.0, 0.2452], ["C", 0.6667, 0.1667, 0.2452], ["C", 0.8333, 0.5, 0.2452], ["C", 0.0, 0.8333, 0.2452], ["C", 0.0, 0.3333, 0.2452], ["H", 0.1667, 0.6667, 0.2697], ["H", 0.3333, 0.0, 0.2697], ["H", 0.1667, 0.1667, 0.2697], ["H", 0.3333, 0.5, 0.2697], ["H", 0.5, 0.8333, 0.2697], ["H", 0.5, 0.3333, 0.2697], ["H", 0.6667, 0.6667, 0.2697], ["H", 0.8333, 0.0, 0.2697], ["H", 0.6667, 0.1667, 0.2697], ["H", 0.8333, 0.5, 0.2697], ["H", 0.0, 0.8333, 0.2697], ["H", 0.0, 0.3333, 0.2697], ["Hf", 0.0115, 0.8553, 0.9331], ["O", 0.8316, 0.6761, 0.665], ["O", 0.3254, 0.4511, 0.8399], ["Ti", 0.2476, 0.8239, 0.8149], ["O", 0.0039, 0.3263, 0.9038], ["O", 0.5361, 0.224, 0.7173], ["Ti", 0.6488, 0.763, 0.9243], ["Hf", 0.0373, 0.3713, 0.6942], ["O", 0.3571, 0.0111, 0.8334], ["Hf", 0.6884, 0.1947, 0.6979], ["O", 0.417, 0.2659, 0.9008], ["O", 0.2266, 0.236, 0.7907], ["O", 0.48, 0.481, 0.9622], ["O", 0.1265, 0.1699, 0.9097], ["O", 0.1606, 0.9763, 0.7195], ["O", 0.4415, 0.992, 0.893], ["O", 0.5435, 0.7277, 0.7204], ["O", 0.0995, 0.7949, 0.8414], ["O", 0.8298, 0.5346, 0.7685], ["O", 0.18, 0.922, 0.9034], ["Hf", 0.9269, 0.1163, 0.927], ["O", 0.6312, 0.0985, 0.8495], ["O", 0.653, 0.3261, 0.6656], ["O", 0.3141, 0.6694, 0.9603], ["O", 0.7698, 0.0884, 0.8952], ["Hf", 0.8869, 0.211, 0.8032], ["Ti", 0.4828, 0.6831, 0.8255], ["Hf", 0.1631, 0.3096, 0.8722], ["O", 0.5956, 0.8143, 0.8534], ["Hf", 0.3477, 0.8609, 0.93], ["O", 0.4155, 0.4806, 0.7693], ["Ti", 0.0626, 0.6838, 0.8773], ["O", 0.6697, 0.3596, 0.9619], ["O", 0.8321, 0.7983, 0.716], ["Hf", 0.6327, 0.5098, 0.7695], ["O", 0.6845, 0.1046, 0.7825], ["Hf", 0.1005, 0.0471, 0.8099], ["O", 0.2866, 0.4548, 0.9062], ["Hf", 0.7349, 0.4979, 0.927], ["O", 0.985, 0.5114, 0.863], ["O", 0.1761, 0.1334, 0.8522], ["Hf", 0.9991, 0.5238, 0.7552], ["O", 0.336, 0.6777, 0.6644], ["Hf", 0.1503, 0.4987, 0.9325], ["O", 0.5248, 0.0117, 0.6655], ["Hf", 0.3335, 0.321, 0.9346], ["Ti", 0.2121, 0.8617, 0.75], ["O", 0.9241, 0.6704, 0.9057], ["O", 0.3261, 0.7224, 0.8296], ["O", 0.8417, 0.1603, 0.9622], ["O", 0.3416, 0.1923, 0.6659], ["Hf", 0.1674, 0.1445, 0.696], ["Hf", 0.5451, 0.9193, 0.7605], ["O", 0.8454, 0.8948, 0.9144], ["Ti", 0.5938, 0.9581, 0.8781], ["O", 0.7843, 0.3133, 0.8222], ["O", 0.1664, 0.8382, 0.9609], ["Hf", 0.4733, 0.8293, 0.6926], ["Ti", 0.4124, 0.3738, 0.8154], ["O", 0.7321, 0.3662, 0.8961], ["O", 0.0176, 0.501, 0.6642], ["O", 0.9866, 0.2543, 0.8453], ["O", 0.4681, 0.2706, 0.8397], ["O", 0.3338, 0.3157, 0.718], ["O", 0.1644, 0.3409, 0.9616], ["O", 0.8684, 0.3521, 0.7202], ["O", 0.4022, 0.9637, 0.781], ["O", 0.5144, 0.8161, 0.9122], ["O", 0.3646, 0.8514, 0.7285], ["O", 0.059, 0.2132, 0.7214], ["O", 0.1547, 0.3109, 0.6649], ["O", 0.3176, 0.1668, 0.9629], ["O", 0.1948, 0.6736, 0.9059], ["O", 0.036, 0.3657, 0.7771], ["O", 0.0586, 0.7002, 0.7262], ["O", 0.1442, 0.9259, 0.7826], ["O", 0.9231, 0.0421, 0.7997], ["Hf", 0.8282, 0.2942, 0.8695], ["O", 0.6619, 0.8165, 0.9635], ["O", 0.1559, 0.8259, 0.6639], ["Ti", 0.6649, 0.688, 0.6981], ["O", 0.8442, 0.1964, 0.6666], ["O", 0.6465, 0.8166, 0.6659], ["O", 0.1673, 0.4979, 0.7276], ["Hf", 0.3301, 0.0938, 0.8751], ["Hf", 0.2203, 0.3648, 0.7533], ["O", 0.5808, 0.5615, 0.8132], ["O", 0.6264, 0.5932, 0.9118], ["O", 0.4797, 0.987, 0.9621], ["Hf", 0.0032, 0.7986, 0.6943], ["O", 0.1636, 0.6994, 0.7775], ["O", 0.0014, 0.4961, 0.9614], ["O", 0.6437, 0.012, 0.7192], ["O", 0.6227, 0.5136, 0.7212], ["O", 0.5355, 0.3122, 0.7839], ["Hf", 0.5546, 0.1638, 0.8119], ["O", 0.0179, 0.9914, 0.6659], ["Ti", 0.5031, 0.3493, 0.697], ["O", 0.5244, 0.5066, 0.6665], ["O", 0.9985, 0.0048, 0.9621], ["O", 0.5428, 0.7775, 0.7896], ["O", 0.8488, 0.6784, 0.9609]]}, "structure_after_r2scan": {"lattice_angstrom": [[9.228, 5.328, 0.0], [-9.228, 5.328, 0.0], [0.0, 0.0, 43.655]], "sites_fractional": [["Si", 0.0048, 0.503, 0.6275], ["Si", 0.1678, 0.8327, 0.6273], ["Si", 0.0032, 0.9976, 0.6282], ["Si", 0.1673, 0.3306, 0.6273], ["Si", 0.3328, 0.6673, 0.6274], ["Si", 0.3374, 0.1716, 0.6282], ["Si", 0.5049, 0.5028, 0.6289], ["Si", 0.6655, 0.832, 0.6282], ["Si", 0.5052, 0.0045, 0.6276], ["Si", 0.6669, 0.3354, 0.6279], ["Si", 0.8336, 0.6678, 0.6275], ["Si", 0.8378, 0.1731, 0.6288], ["C", 0.1687, 0.6681, 0.6125], ["C", 0.3365, 0.0031, 0.6146], ["C", 0.1681, 0.1653, 0.6135], ["C", 0.3354, 0.4998, 0.6147], ["C", 0.5013, 0.8352, 0.6134], ["C", 0.502, 0.3361, 0.6134], ["C", 0.6679, 0.6683, 0.6133], ["C", 0.8353, 0.0018, 0.6158], ["C", 0.6705, 0.1703, 0.6136], ["C", 0.8351, 0.5012, 0.6142], ["C", 0.0007, 0.8329, 0.6129], ["C", 0.0032, 0.3349, 0.6131], ["Si", 0.1669, 0.6668, 0.5699], ["Si", 0.3339, 0.0007, 0.5705], ["Si", 0.1668, 0.1661, 0.5702], ["Si", 0.3338, 0.4998, 0.5706], ["Si", 0.5001, 0.8336, 0.5702], ["Si", 0.5002, 0.3339, 0.5702], ["Si", 0.6666, 0.6667, 0.5702], ["Si", 0.8336, 0.0003, 0.5709], ["Si", 0.6675, 0.1674, 0.5702], ["Si", 0.8336, 0.5001, 0.5704], ["Si", 0.9998, 0.8331, 0.57], ["Si", 0.0004, 0.3334, 0.5701], ["C", 0.1667, 0.5, 0.5558], ["C", 0.3333, 0.8333, 0.5558], ["C", 0.1667, 1.0, 0.5558], ["C", 0.3333, 0.3333, 0.5558], ["C", 0.5, 0.6667, 0.5558], ["C", 0.5, 0.1667, 0.5558], ["C", 0.6667, 0.5, 0.5558], ["C", 0.8333, 0.8333, 0.5558], ["C", 0.6667, 1.0, 0.5558], ["C", 0.8333, 0.3333, 0.5558], ["C", 0.0, 0.6667, 0.5558], ["C", 0.0, 0.1667, 0.5558], ["Si", 0.1667, 0.5, 0.5124], ["Si", 0.3333, 0.8333, 0.5124], ["Si", 0.1667, 1.0, 0.5124], ["Si", 0.3333, 0.3333, 0.5124], ["Si", 0.5, 0.6667, 0.5124], ["Si", 0.5, 0.1667, 0.5124], ["Si", 0.6667, 0.5, 0.5124], ["Si", 0.8333, 0.8333, 0.5124], ["Si", 0.6667, 1.0, 0.5124], ["Si", 0.8333, 0.3333, 0.5124], ["Si", 0.0, 0.6667, 0.5124], ["Si", 0.0, 0.1667, 0.5124], ["C", 0.1667, 0.6667, 0.4979], ["C", 0.3333, 0.0, 0.4979], ["C", 0.1667, 0.1667, 0.4979], ["C", 0.3333, 0.5, 0.4979], ["C", 0.5, 0.8333, 0.4979], ["C", 0.5, 0.3333, 0.4979], ["C", 0.6667, 0.6667, 0.4979], ["C", 0.8333, 0.0, 0.4979], ["C", 0.6667, 0.1667, 0.4979], ["C", 0.8333, 0.5, 0.4979], ["C", 0.0, 0.8333, 0.4979], ["C", 0.0, 0.3333, 0.4979], ["Si", 0.1667, 0.6667, 0.4547], ["Si", 0.3333, 0.0, 0.4547], ["Si", 0.1667, 0.1667, 0.4547], ["Si", 0.3333, 0.5, 0.4547], ["Si", 0.5, 0.8333, 0.4547], ["Si", 0.5, 0.3333, 0.4547], ["Si", 0.6667, 0.6667, 0.4547], ["Si", 0.8333, 0.0, 0.4547], ["Si", 0.6667, 0.1667, 0.4547], ["Si", 0.8333, 0.5, 0.4547], ["Si", 0.0, 0.8333, 0.4547], ["Si", 0.0, 0.3333, 0.4547], ["C", 1.0, 0.5, 0.4404], ["C", 0.1667, 0.8333, 0.4404], ["C", 0.0, 0.0, 0.4404], ["C", 0.1667, 0.3333, 0.4404], ["C", 0.3333, 0.6667, 0.4404], ["C", 0.3333, 0.1667, 0.4404], ["C", 0.5, 0.5, 0.4404], ["C", 0.6667, 0.8333, 0.4404], ["C", 0.5, 1.0, 0.4404], ["C", 0.6667, 0.3333, 0.4404], ["C", 0.8333, 0.6667, 0.4404], ["C", 0.8333, 0.1667, 0.4404], ["Si", 1.0, 0.5, 0.397], ["Si", 0.1667, 0.8333, 0.397], ["Si", 0.0, 0.0, 0.397], ["Si", 0.1667, 0.3333, 0.397], ["Si", 0.3333, 0.6667, 0.397], ["Si", 0.3333, 0.1667, 0.397], ["Si", 0.5, 0.5, 0.397], ["Si", 0.6667, 0.8333, 0.397], ["Si", 0.5, 1.0, 0.397], ["Si", 0.6667, 0.3333, 0.397], ["Si", 0.8333, 0.6667, 0.397], ["Si", 0.8333, 0.1667, 0.397], ["C", 0.1667, 0.6667, 0.3826], ["C", 0.3333, 0.0, 0.3826], ["C", 0.1667, 0.1667, 0.3826], ["C", 0.3333, 0.5, 0.3826], ["C", 0.5, 0.8333, 0.3826], ["C", 0.5, 0.3333, 0.3826], ["C", 0.6667, 0.6667, 0.3826], ["C", 0.8333, 0.0, 0.3826], ["C", 0.6667, 0.1667, 0.3826], ["C", 0.8333, 0.5, 0.3826], ["C", 0.0, 0.8333, 0.3826], ["C", 0.0, 0.3333, 0.3826], ["H", 0.1667, 0.6667, 0.3581], ["H", 0.3333, 0.0, 0.3581], ["H", 0.1667, 0.1667, 0.3581], ["H", 0.3333, 0.5, 0.3581], ["H", 0.5, 0.8333, 0.3581], ["H", 0.5, 0.3333, 0.3581], ["H", 0.6667, 0.6667, 0.3581], ["H", 0.8333, 0.0, 0.3581], ["H", 0.6667, 0.1667, 0.3581], ["H", 0.8333, 0.5, 0.3581], ["H", 0.0, 0.8333, 0.3581], ["H", 0.0, 0.3333, 0.3581], ["Si", 0.9962, 0.4968, 0.9991], ["Si", 0.1657, 0.8324, 0.9998], ["Si", 0.9973, 0.9998, 0.0007], ["Si", 0.1635, 0.3319, 0.0006], ["Si", 0.3292, 0.6652, 0.9989], ["Si", 0.3295, 0.1635, 0.0005], ["Si", 0.494, 0.4937, 0.9998], ["Si", 0.6636, 0.8282, 0.0008], ["Si", 0.4966, 0.9974, 0.9993], ["Si", 0.664, 0.3349, 0.9992], ["Si", 0.8343, 0.6665, 0.9995], ["Si", 0.8313, 0.1639, 0.9999], ["C", 0.1635, 0.6649, 0.0137], ["C", 0.3311, 0.9978, 0.0143], ["C", 0.1635, 0.1659, 0.0147], ["C", 0.3304, 0.4999, 0.014], ["C", 0.4972, 0.8306, 0.0137], ["C", 0.4968, 0.3301, 0.0147], ["C", 0.6645, 0.6615, 0.0137], ["C", 0.8299, 0.9969, 0.0146], ["C", 0.6643, 0.166, 0.0128], ["C", 0.8326, 0.4998, 0.0139], ["C", 0.9996, 0.8334, 0.014], ["C", 0.9972, 0.3317, 0.0142], ["Si", 0.166, 0.6663, 0.0572], ["Si", 0.333, 0.9995, 0.0575], ["Si", 0.166, 0.1667, 0.0578], ["Si", 0.3328, 0.5003, 0.0574], ["Si", 0.4991, 0.8325, 0.0573], ["Si", 0.4996, 0.3327, 0.0576], ["Si", 0.6663, 0.6651, 0.0573], ["Si", 0.8327, 0.9995, 0.0577], ["Si", 0.666, 0.1666, 0.0569], ["Si", 0.8334, 0.5001, 0.0573], ["Si", 0.0, 0.8332, 0.0575], ["Si", 0.9995, 0.3332, 0.0575], ["C", 0.1667, 0.5, 0.072], ["C", 0.3333, 0.8333, 0.072], ["C", 0.1667, 1.0, 0.072], ["C", 0.3333, 0.3333, 0.072], ["C", 0.5, 0.6667, 0.072], ["C", 0.5, 0.1667, 0.072], ["C", 0.6667, 0.5, 0.072], ["C", 0.8333, 0.8333, 0.072], ["C", 0.6667, 1.0, 0.072], ["C", 0.8333, 0.3333, 0.072], ["C", 0.0, 0.6667, 0.072], ["C", 0.0, 0.1667, 0.072], ["Si", 0.1667, 0.5, 0.1154], ["Si", 0.3333, 0.8333, 0.1154], ["Si", 0.1667, 1.0, 0.1154], ["Si", 0.3333, 0.3333, 0.1154], ["Si", 0.5, 0.6667, 0.1154], ["Si", 0.5, 0.1667, 0.1154], ["Si", 0.6667, 0.5, 0.1154], ["Si", 0.8333, 0.8333, 0.1154], ["Si", 0.6667, 1.0, 0.1154], ["Si", 0.8333, 0.3333, 0.1154], ["Si", 0.0, 0.6667, 0.1154], ["Si", 0.0, 0.1667, 0.1154], ["C", 0.1667, 0.6667, 0.1298], ["C", 0.3333, 0.0, 0.1298], ["C", 0.1667, 0.1667, 0.1298], ["C", 0.3333, 0.5, 0.1298], ["C", 0.5, 0.8333, 0.1298], ["C", 0.5, 0.3333, 0.1298], ["C", 0.6667, 0.6667, 0.1298], ["C", 0.8333, 0.0, 0.1298], ["C", 0.6667, 0.1667, 0.1298], ["C", 0.8333, 0.5, 0.1298], ["C", 0.0, 0.8333, 0.1298], ["C", 0.0, 0.3333, 0.1298], ["Si", 0.1667, 0.6667, 0.173], ["Si", 0.3333, 0.0, 0.173], ["Si", 0.1667, 0.1667, 0.173], ["Si", 0.3333, 0.5, 0.173], ["Si", 0.5, 0.8333, 0.173], ["Si", 0.5, 0.3333, 0.173], ["Si", 0.6667, 0.6667, 0.173], ["Si", 0.8333, 0.0, 0.173], ["Si", 0.6667, 0.1667, 0.173], ["Si", 0.8333, 0.5, 0.173], ["Si", 0.0, 0.8333, 0.173], ["Si", 0.0, 0.3333, 0.173], ["C", 1.0, 0.5, 0.1873], ["C", 0.1667, 0.8333, 0.1873], ["C", 0.0, 0.0, 0.1873], ["C", 0.1667, 0.3333, 0.1873], ["C", 0.3333, 0.6667, 0.1873], ["C", 0.3333, 0.1667, 0.1873], ["C", 0.5, 0.5, 0.1873], ["C", 0.6667, 0.8333, 0.1873], ["C", 0.5, 1.0, 0.1873], ["C", 0.6667, 0.3333, 0.1873], ["C", 0.8333, 0.6667, 0.1873], ["C", 0.8333, 0.1667, 0.1873], ["Si", 1.0, 0.5, 0.2307], ["Si", 0.1667, 0.8333, 0.2307], ["Si", 0.0, 0.0, 0.2307], ["Si", 0.1667, 0.3333, 0.2307], ["Si", 0.3333, 0.6667, 0.2307], ["Si", 0.3333, 0.1667, 0.2307], ["Si", 0.5, 0.5, 0.2307], ["Si", 0.6667, 0.8333, 0.2307], ["Si", 0.5, 1.0, 0.2307], ["Si", 0.6667, 0.3333, 0.2307], ["Si", 0.8333, 0.6667, 0.2307], ["Si", 0.8333, 0.1667, 0.2307], ["C", 0.1667, 0.6667, 0.2452], ["C", 0.3333, 0.0, 0.2452], ["C", 0.1667, 0.1667, 0.2452], ["C", 0.3333, 0.5, 0.2452], ["C", 0.5, 0.8333, 0.2452], ["C", 0.5, 0.3333, 0.2452], ["C", 0.6667, 0.6667, 0.2452], ["C", 0.8333, 0.0, 0.2452], ["C", 0.6667, 0.1667, 0.2452], ["C", 0.8333, 0.5, 0.2452], ["C", 0.0, 0.8333, 0.2452], ["C", 0.0, 0.3333, 0.2452], ["H", 0.1667, 0.6667, 0.2697], ["H", 0.3333, 0.0, 0.2697], ["H", 0.1667, 0.1667, 0.2697], ["H", 0.3333, 0.5, 0.2697], ["H", 0.5, 0.8333, 0.2697], ["H", 0.5, 0.3333, 0.2697], ["H", 0.6667, 0.6667, 0.2697], ["H", 0.8333, 0.0, 0.2697], ["H", 0.6667, 0.1667, 0.2697], ["H", 0.8333, 0.5, 0.2697], ["H", 0.0, 0.8333, 0.2697], ["H", 0.0, 0.3333, 0.2697], ["Hf", 0.0156, 0.8542, 0.9328], ["O", 0.8305, 0.6758, 0.6652], ["O", 0.3138, 0.4179, 0.8417], ["Ti", 0.2599, 0.8167, 0.8136], ["O", 0.0001, 0.3121, 0.905], ["O", 0.5386, 0.2266, 0.7175], ["Ti", 0.6475, 0.7505, 0.925], ["Hf", 0.0388, 0.3718, 0.6938], ["O", 0.3698, 0.9982, 0.8334], ["Hf", 0.6895, 0.1976, 0.6972], ["O", 0.4055, 0.2501, 0.8998], ["O", 0.2253, 0.2313, 0.7901], ["O", 0.4747, 0.476, 0.9626], ["O", 0.1182, 0.1499, 0.9113], ["O", 0.1596, 0.9749, 0.7197], ["O", 0.4449, 0.9833, 0.8933], ["O", 0.5468, 0.7328, 0.7207], ["O", 0.1169, 0.7795, 0.8419], ["O", 0.8318, 0.5343, 0.7693], ["O", 0.1851, 0.9127, 0.9036], ["Hf", 0.9204, 0.1042, 0.9282], ["O", 0.6342, 0.0927, 0.8496], ["O", 0.6525, 0.3277, 0.6657], ["O", 0.3125, 0.6625, 0.9605], ["O", 0.7657, 0.0779, 0.8961], ["Hf", 0.8897, 0.2081, 0.8032], ["Ti", 0.5138, 0.6949, 0.8211], ["Hf", 0.1567, 0.2869, 0.8733], ["O", 0.6093, 0.8135, 0.8523], ["Hf", 0.3481, 0.8528, 0.9303], ["O", 0.4139, 0.4807, 0.7718], ["Ti", 0.0669, 0.6725, 0.8779], ["O", 0.6679, 0.3567, 0.9624], ["O", 0.8326, 0.7952, 0.7166], ["Hf", 0.6344, 0.5072, 0.7694], ["O", 0.69, 0.1034, 0.7817], ["Hf", 0.0992, 0.0418, 0.8088], ["O", 0.2797, 0.4382, 0.9064], ["Hf", 0.7461, 0.4943, 0.9277], ["O", 0.9861, 0.4984, 0.8644], ["O", 0.1648, 0.106, 0.8523], ["Hf", 0.9991, 0.5217, 0.7549], ["O", 0.335, 0.6748, 0.6647], ["Hf", 0.1479, 0.4874, 0.9329], ["O", 0.5246, 0.0124, 0.6655], ["Hf", 0.3349, 0.3134, 0.9347], ["Ti", 0.215, 0.8593, 0.7493], ["O", 0.9309, 0.6665, 0.9063], ["O", 0.347, 0.7147, 0.8239], ["O", 0.841, 0.157, 0.9628], ["O", 0.3418, 0.1929, 0.6662], ["Hf", 0.1668, 0.1439, 0.6961], ["Hf", 0.555, 0.9197, 0.7587], ["O", 0.8413, 0.8825, 0.9147], ["Ti", 0.5952, 0.9491, 0.8777], ["O", 0.7844, 0.3061, 0.8225], ["O", 0.1658, 0.8344, 0.9612], ["Hf", 0.4739, 0.8295, 0.6915], ["Ti", 0.4092, 0.3666, 0.8154], ["O", 0.7351, 0.3557, 0.8974], ["O", 0.017, 0.502, 0.6646], ["O", 0.9834, 0.2408, 0.8459], ["O", 0.4619, 0.256, 0.8384], ["O", 0.3346, 0.3141, 0.7188], ["O", 0.1654, 0.3358, 0.9621], ["O", 0.8693, 0.352, 0.7202], ["O", 0.41, 0.9589, 0.7802], ["O", 0.5155, 0.8046, 0.9117], ["O", 0.3663, 0.8494, 0.7279], ["O", 0.0598, 0.2132, 0.7218], ["O", 0.1546, 0.31, 0.6652], ["O", 0.3177, 0.1617, 0.9635], ["O", 0.1978, 0.6634, 0.9062], ["O", 0.0384, 0.3664, 0.7776], ["O", 0.0573, 0.6985, 0.7261], ["O", 0.1525, 0.9218, 0.7835], ["O", 0.9225, 0.0377, 0.799], ["Hf", 0.8269, 0.2821, 0.8702], ["O", 0.6618, 0.8154, 0.9635], ["O", 0.1576, 0.8256, 0.6642], ["Ti", 0.6664, 0.6887, 0.698], ["O", 0.845, 0.1975, 0.6667], ["O", 0.647, 0.8168, 0.666], ["O", 0.1682, 0.4969, 0.7275], ["Hf", 0.3309, 0.079, 0.8739], ["Hf", 0.2216, 0.3656, 0.7533], ["O", 0.5845, 0.5567, 0.8142], ["O", 0.6281, 0.5793, 0.9134], ["O", 0.4783, 0.9805, 0.9622], ["Hf", 0.0041, 0.7979, 0.6939], ["O", 0.1669, 0.6955, 0.7764], ["O", 0.9988, 0.4911, 0.9612], ["O", 0.6463, 0.0156, 0.7184], ["O", 0.62, 0.5131, 0.7216], ["O", 0.541, 0.31, 0.7834], ["Hf", 0.5588, 0.159, 0.811], ["O", 0.0184, 0.9906, 0.6663], ["Ti", 0.502, 0.3484, 0.6965], ["O", 0.5239, 0.5071, 0.6667], ["O", 0.9947, 0.9977, 0.9627], ["O", 0.5895, 0.7944, 0.7869], ["O", 0.8518, 0.6772, 0.9613]]}, "definitions": "The barrier for holes is the channel's valence edge less the insulator's, and that for electrons is the insulator's conduction edge less the channel's. By our own rule, the glass's valence edge passes over one filled level for every 20 anions, which in oxides usually puts it 0.2 to 0.7 eV under the highest, and with nitrogen can put it further. Its conduction edge passes over up to as many empty levels that are spread over fewer than ten atoms.", "notes_on_the_results": {"known_limit": "Against 12 measured cases on GaN and SiC, ten of this method's conduction edges were within about 0.8 eV, as often high as low. MgO's was about 3 eV too low, and that of an oxide of Al and Ti 1.5 eV too high. So a change in the barrier for electrons between insulators was no better than predicting none. "}, "run_times": ["r²SCAN and HSE06 on the channel's crystal (8 atoms): 8 s on 16 vCPUs (Intel Xeon).", "melt, quench and vibrations of the glass with PET-MAD, 6 runs (99 atoms): 1,071 to 1,687 s each on 4 vCPUs (AMD EPYC, Intel Xeon).", "r²SCAN relaxation of the glass in the DFT code, 6 runs (99 atoms): 210 to 593 s each on 16 vCPUs (AMD EPYC).", "levels of the glass in the DFT code, once with HSE06 and twice with dielectric-dependent PBE0, 6 runs (99 atoms): 359 to 707 s each on 16 vCPUs (AMD EPYC, Intel Xeon).", "melt and quench of the insulator on the channel with PET-MAD, 10 runs (270 atoms): 765 to 1,961 s each on 16 vCPUs (AMD EPYC, Intel Xeon).", "r²SCAN relaxation of the stack in the DFT code, 10 runs (366 atoms): 201 to 482 s each on 16 vCPUs (AMD EPYC)."]}